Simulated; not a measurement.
{"formula": "Sr6PtAu5", "space_group": "Cmmm", "property": "electric field gradients and quadrupole couplings", "method": {"name": "r²SCAN", "program": "dft", "known_error": "In our tests on 74 crystals, 83 quadrupole couplings of various elements lay typically 10% from the measured ones, and within 25% four times in five, though small ones can be far off."}, "notes": ["Spin–orbit coupling is left out, which can move the gradients at and beside Pt and Au. In our tests it moved some heavy elements' by next to nothing, and Bi's in Bi₂Se₃ by over half."], "caution": "Some of these results are doubtful; see the notes after them.", "values": {"sites": null}, "structure": {"cell": {"a": 5.339, "b": 16.015, "c": 7.582}, "sites": [["Sr", "4k", 0, 0, 0.2426], ["Sr", "8n", 0, 0.3367, 0.2471], ["Pt", "2b", 0.5, 0, 0], ["Au", "2c", 0.5, 0, 0.5], ["Au", "4i", 0, 0.1697, 0], ["Au", "4j", 0, 0.1672, 0.5]], "relaxed_in": "r²SCAN", "starting_structure": "a calculated one from the Alexandria database"}, "ground_state": {"method": "r²SCAN", "program": "dft", "energy_above_hull_meV_per_atom": 65, "magnetic_order": "none"}, "notes_on_the_results": {"notes": ["The gradients are for atoms at rest. Vzz is the tensor's principal value of largest size, in 10²¹ V/m², and η its asymmetry. C_Q is the size of eQVzz/h, for ¹⁹⁷Au, which has spin 3/2 and Q = +547 mb (Stone, IAEA, INDC(NDS)-0833, 2021). A site's number counts its element's sites in the structure's order. None is given as a value, since a gradient at Au didn't settle.", "At Au1, Vzz = −2.95 along a and η = 0.45, so ¹⁹⁷Au has C_Q = 39.1 MHz and its NQR line at 20.2 MHz. A coarser mesh of k-points changes it by 15%.", "At Au2, Vzz = −1.85 along c and η = 0.06, so ¹⁹⁷Au has C_Q = 24.5 MHz and its NQR line at 12.3 MHz. A coarser mesh of k-points changes it by 11%.", "The gradient at Au3 didn't settle, since its Vzz of about +0.92 changes by 0.26 on a coarser mesh of k-points.", "By Löwdin's projections, Au1's d orbitals hold 9.71 electrons, and dxy + dx²−y² − (dxz + dyz)/2 − dz² is 0.00, with z along the axis of Vzz; Au2's d orbitals hold 9.71 electrons, and dxy + dx²−y² − (dxz + dyz)/2 − dz² is 0.00, with z along the axis of Vzz. These counts move charge from anions to cations, so they compare only between sites with like neighbours, and to about 0.03 electron. A positive imbalance makes Vzz more positive, but uneven p orbitals, which aren't counted, often outweigh it.", "Vzz at other sites: Sr1 +0.98, Sr2 −0.76, Pt −0.62. Vzz at Sr and Pt is unsure, since it changes much with the k-points.", "At another element's site that isn't called unsure, a coarser mesh of k-points may change the gradient by up to a quarter, or by 0.04 × 10²¹ V/m² where it is small."]}, "run_times": {"this_property": ["r²SCAN single point with electric field gradients, 2 runs (12 atoms, 800 eV cutoff): 19 s (270 k-points) and 46 s (576 k-points) on 16 vCPUs (AMD EPYC).", "r²SCAN single point (12 atoms, 270 k-points): 13 s on 16 vCPUs (AMD EPYC).", "Together these used 21 vCPU-minutes."]}}